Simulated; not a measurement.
{"formula": "Ba4ZrO6", "space_group": "R-3c", "property": "Seebeck coefficient against doping and temperature", "of": {"carriers": "holes"}, "method": {"name": "Boltzmann equation at a constant relaxation time, on HSE06's bands with spin–orbit coupling, as our own script fitted them to its levels and r²SCAN's", "program": "The DFT code and BoltzTraP2 26.3.1", "known_error": "In our only tests with gaps over 1 eV in r²SCAN, on three oxides and TiCoSb, whose gaps reach 2.2 eV, it fell short of all 14 measured coefficients, typically by a third."}, "notes": ["BoltzTraP2 interpolated the bands from 78 k-points that symmetry leaves distinct, and misses further points near the edges by about 4 meV.", "Each mass is that of one parabolic band with as many holes and the same conductivity or Seebeck coefficient.", "The values without an axis are for grains of all orientations side by side.", "While one sign of carrier conducts, the coefficient depends on how the relaxation time changes with energy, and not on its length. The second set of values has scattering in proportion to the density of states, which in doped crystals missed measurements by more, nearly always falling short, and sometimes had the wrong sign.", "Doping only moves the Fermi level in the static crystal's bands, which is crude at 10²¹ per cm³. Phonon drag and polarons are left out, and whether the crystal can be so doped or so heated isn't calculated.", "The remaining notes are on the crystal's structure and ground state.", "The gap in r²SCAN is typically 20 to 30% too narrow, by our tests."], "caution": "Some of these results are doubtful; see the notes after them.", "values": {"net_doping_per_cm3": [1e+18, 1e+19, 1e+20, 1e+21], "seebeck_coefficient_microvolt_per_K": {"300 K": [538, 342, 166, 67], "600 K": [671, 474, 282, 125], "900 K": [754, 556, 360, 180]}, "seebeck_coefficient_with_scattering_by_density_of_states_microvolt_per_K": {"300 K": [461, 265, 89, -25], "600 K": [579, 381, 188, 21], "900 K": [659, 461, 264, 78]}, "seebeck_coefficient_by_axis_microvolt_per_K": {"a": {"300 K": [532, 336, 160, 60], "600 K": [669, 471, 280, 132], "900 K": [766, 568, 373, 200]}, "c": {"300 K": [541, 345, 170, 71], "600 K": [672, 475, 283, 122], "900 K": [748, 550, 354, 171]}}, "conductivity_over_relaxation_time_1e18_per_ohm_m_s": {"300 K": [0.019, 0.19, 1.7, 8.8], "600 K": [0.01, 0.099, 0.93, 6.1], "900 K": [0.0054, 0.054, 0.52, 4.1]}, "conductivity_over_relaxation_time_by_axis_1e18_per_ohm_m_s": {"a": {"300 K": [0.0098, 0.097, 0.83, 3.9], "600 K": [0.0048, 0.048, 0.44, 2.8], "900 K": [0.0027, 0.027, 0.26, 2.0]}, "c": {"300 K": [0.039, 0.38, 3.4, 19], "600 K": [0.02, 0.2, 1.9, 13], "900 K": [0.011, 0.11, 1.1, 8.3]}}, "fermi_level_below_the_valence_band_top_eV": {"300 K": [-0.1, -0.04, 0.03, 0.15], "600 K": [-0.28, -0.16, -0.04, 0.1], "900 K": [-0.51, -0.33, -0.15, 0.04]}, "conductivity_mass_in_electron_masses": {"300 K": [1.4, 1.5, 1.7, 3.2], "600 K": [2.8, 2.8, 3.0, 4.6], "900 K": [5.2, 5.2, 5.4, 6.8]}, "seebeck_mass_in_electron_masses": {"300 K": [1.4, 1.4, 1.5, 2.3], "600 K": [2.0, 2.0, 2.0, 2.4], "900 K": [2.5, 2.5, 2.5, 2.7]}, "highest_power_factor_over_relaxation_time_1e10_W_per_m_K2_s": {"300 K": 4.8, "600 K": 10, "900 K": 13}, "doping_at_that_power_factor_per_cm3": {"300 K": 2e+20, "600 K": 5e+20, "900 K": 1e+21}, "seebeck_coefficient_at_that_power_factor_microvolt_per_K": {"300 K": 135, "600 K": 166, "900 K": 180}, "gap_of_these_bands_eV": 4.57}, "structure": {"cell": {"a": 10.412, "c": 12.926}, "sites": [["Ba", "6a", 0, 0, 0.25], ["Ba", "18e", 0.3611, 0, 0.25], ["Zr", "6b", 0, 0, 0], ["O", "36f", 0.0234, 0.1772, 0.4036]], "relaxed_in": "r²SCAN", "starting_structure": "a calculated one from the Materials Project"}, "ground_state": {"method": "r²SCAN", "program": "dft", "energy_above_hull_meV_per_atom": 53, "magnetic_order": "none"}, "notes_on_the_results": {"notes": ["The bands are r²SCAN's, corrected by a fit to HSE06's own levels at 36 k-points. Near the edges the fit misses a point that is left out of it by about 2 meV, on average.", "The bands have a gap of 4.57 eV, against a gap of 3.59 eV in r²SCAN with spin–orbit coupling.", "Within 0.3 eV of their top, the valence bands have maxima at Γ (one valley), at Γ (one valley, 0.18 eV lower) and at Γ (one valley, 0.26 eV lower).", "The highest power factor is sought among the dopings of 10¹⁷ to 10²¹ per cm³ that give the coefficient the carriers' own sign, and leave the Fermi level within 0.5 eV of the gap. At 900 K it is still rising at one of those limits."]}, "run_times": {"this_property": ["r²SCAN+SOC single point with band energies, 5 runs (22 atoms, 3×3×3 k-mesh): from 10 s (bands at 3 k-points) to 61 s (bands at 82 k-points) on 16 vCPUs (AMD EPYC), summing to 2.0 min.", "Gaussian-process model of a hybrid's correction to the bands, 3 runs: 1 to 2 s each on 4 vCPUs (AMD EPYC), summing to 5 s.", "HSE06+SOC single point with band energies, 5 runs (22 atoms, 3×3×3 k-mesh, bands at 6 k-points, light settings): 2.3 to 2.6 min each on 32 vCPUs (AMD EPYC), summing to 12 min.", "BoltzTraP2, band interpolation and Boltzmann transport (22 atoms, 25 bands, 78 irreducible k-points): 7 s on 4 vCPUs (AMD EPYC).", "BoltzTraP2, band interpolation and search for valleys (22 atoms, 25 bands, 78 irreducible k-points): 3 s on 4 vCPUs (AMD EPYC).", "Together these used 7.2 vCPU-hours."]}}